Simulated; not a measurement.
{"material": "amorphous La₄₄Ta₂₅Si₂₁Hf₁₀ oxide", "family": "amorphous high-κ oxides", "design": {"base": "La", "second": "Si", "second_percent": 21, "third": "Ta", "third_percent": 25, "fourth": "Hf", "fourth_percent": 10, "nitrogen": 0}, "nominal_atomic_percent": {"Hf": 3.44, "La": 15.15, "O": 65.58, "Si": 7.23, "Ta": 8.61}, "method": "The learned potential PET-MAD-S 1.6 cooled 6 melts of about 101 atoms (starting temperature 3700 to 4500 K) at 82 to 99 K/ps, with its pressure corrected to DFT's, to 45% of their starting temperature, and then to 300 K in a few ps. r²SCAN+rVV10 then relaxed each glass's atoms and volume at 0 K. Springs kept the hot anions from pairing. So fast a quench leaves more disorder than a real glass has, and the composition may really crystallise or unmix. VASP then calculated the cells in r²SCAN+rVV10 at one k-point, without spin. A cell counts as relaxed if no force is over 0.15 eV/Å. A learned potential proposes how the ions follow a strain or a field, and directions in which it slides are pinned. That can leave one cell's modulus a fifth too high. The moduli are Voigt's averages, an upper bound. Neighbours are counted within 1.32 times the cation's usual distance to its three nearest anions, and their means are over the cations. The mean bond length averages each kind of bond's median. The formation energy is from the elements' crystals and molecules, whose runs had their own cutoff and k-meshes, with no correction. The electrons' responses are plain r²SCAN's. The spectrum is of independent electrons on a finer mesh, with the empty bands raised by HSE06's shift. Tauc's line is fitted where α is 30,000 to 200,000 per cm, and no gap is given where it ends well below the cells' lowest transitions. The index is at 633 nm, from ε∞ in a finite field, with that spectrum's dispersion.", "check_against_measurements": {"summary": "Against measurements on dense films and bulk glasses of oxides and oxynitrides, this method's mean error, and its root-mean-square error in a change, were: density 1% low and 5% (45 cases); Young's modulus 18% low and 21% (29 cases); index 1% high and 3% (34 cases); dielectric constant κ 3% low and 37% (76 cases); Tauc gap 13% low and 23% (31 cases, and 1 with no value). Over amorphous materials of all sorts, they were 1% high and 2% for 50 bond lengths, and 1% high and 13% for 53 coordination numbers. No formation energy or thermal conductivity was compared.", "properties": {"density": {"bar": "met", "least_change_taken_as_resolved": "12%"}, "Young's modulus": {"bar": "missed, with an error in a change of 21% (23% among films), against a bar of 11% and 64% for predicting no change", "least_change_taken_as_resolved": "26%"}, "refractive index": {"bar": "missed, with an error in a change of 4.1% among films, against a bar of 3.5% and 19% for predicting no change", "least_change_taken_as_resolved": "7%"}, "dielectric constant κ": {"bar": "missed, with an error in a change of 37% (45% among films), against a bar of 15% and 90% for predicting no change", "least_change_taken_as_resolved": "57%"}, "Tauc gap": {"bar": "missed, with an error in a change of 23%, against a bar of 9% and 39% for predicting no change", "least_change_taken_as_resolved": "26%"}, "mean bond length": {"bar": "missed, with an error in a change of 2.7% among films, against a bar of 2% and 22% for predicting no change", "least_change_taken_as_resolved": "4%"}, "mean coordination number": {"bar": "missed, with an error in a change of 13% (15% among films), against a bar of 10% and 69% for predicting no change", "least_change_taken_as_resolved": "17%"}}}, "known_limit": "In the comparison with measurements, five of nine films with much La or Zr had a calculated κ of 1.6 to 1.8 times the measured one, though two of LaLuO₃ had a third too little. So a rise in κ that comes from adding either may not be real.", "density_g_per_cm3": {"mean": 6.286, "standard_error": 0.09, "cells": 6}, "youngs_modulus_gpa": {"mean": 80.602, "standard_error": 2.946, "cells": 6}, "refractive_index": {"mean": 1.961, "standard_error": 0.007, "cells": 4}, "static_dielectric_constant": {"mean": 18.117, "standard_error": 1.107, "cells": 4}, "tauc_gap_ev": {"mean": 5.329, "standard_error": 0.072, "cells": 4}, "mean_coordination": {"mean": 6.057, "standard_error": 0.08, "cells": 6}, "mean_bond_length_angstrom": {"mean": 2.225, "standard_error": 0.006, "cells": 6}, "formation_energy_ev_per_atom": {"mean": -3.453, "standard_error": 0.01, "cells": 6}, "reuss_lower_bound_on_youngs_modulus_gpa": 73.092, "neighbours": {"Hf": {"O": {"number": 5.762, "median_distance_angstrom": 2.068}}, "La": {"O": {"number": 7.424, "median_distance_angstrom": 2.518}}, "O": {"Hf": {"number": 0.304, "median_distance_angstrom": 2.068}, "La": {"number": 1.716, "median_distance_angstrom": 2.518}, "Si": {"number": 0.442, "median_distance_angstrom": 1.63}, "Ta": {"number": 0.719, "median_distance_angstrom": 1.958}}, "Si": {"O": {"number": 4.0, "median_distance_angstrom": 1.63}}, "Ta": {"O": {"number": 5.5, "median_distance_angstrom": 1.958}}}, "spectrum": {"note": "Near and below the gap it includes the defect states that so fast a quench leaves.", "photon_energy_ev": [4.3, 4.8, 5.3, 5.8, 6.3, 6.8, 7.3, 7.8, 8.3], "epsilon_2": [0.0, 0.001, 0.022, 0.365, 1.469, 2.938, 3.741, 3.788, 3.783]}, "notes_on_the_results": {"remarks": ["HSE06's highest filled and lowest empty levels at Γ, which may be a defect's, lie 5.43, 5.32, 5.06, 4.86 eV apart in the cells. It puts the six levels on each side of the gap 1.12 eV further apart, on average, than r²SCAN does.", "Tauc's line is fitted to the cells' mean r²SCAN spectrum of independent electrons, raised by that much, where α is 30,000 to 200,000 cm⁻¹. α first reaches 10,000 cm⁻¹ at 5.50 eV and 100,000 cm⁻¹ at 6.05 eV.", "The cells' own indices are 1.954, 1.978, 1.948, 1.965, and those cells' mean density is 6.394 g/cm³."]}, "run_times": ["melt and quench on the learned potential PET-MAD-S 1.6 (with VASP's single points, to correct its pressure), 6 runs (99 to 104 atoms): 5,934 to 18,921 s each on 4 vCPUs (AMD EPYC).", "r²SCAN+rVV10 relaxation in VASP, 6 runs (99 to 104 atoms): 708 to 1,918 s each on 16 vCPUs (AMD EPYC, Intel Xeon).", "r²SCAN response to a field in VASP, 4 runs (99 to 102 atoms): 2,099 to 3,926 s each on 16 vCPUs (AMD EPYC).", "r²SCAN+rVV10 force constants in VASP, 4 runs (99 to 102 atoms): 830 to 1,590 s each on 16 vCPUs (AMD EPYC, Intel Xeon).", "r²SCAN+rVV10 elastic constants in VASP, 6 runs (99 to 104 atoms): 1,556 to 3,344 s each on 16 vCPUs (AMD EPYC, Intel Xeon).", "HSE06 levels in VASP, 4 runs (99 to 102 atoms): 314 to 692 s each on 16 vCPUs (AMD EPYC, Intel Xeon).", "r²SCAN optical spectrum in VASP, 4 runs (99 to 102 atoms): 845 to 1,421 s each on 16 vCPUs (AMD EPYC, Intel Xeon).", "r²SCAN response to a field in VASP (again, by damped steps, as the Born charges had missed their sum rule) (102 atoms): 3,225 s on 16 vCPUs (AMD EPYC)."]}